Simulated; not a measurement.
{"formula": "Na3AgH4", "space_group": "Pmn2_1", "property": "effective masses", "method": {"name": "r²SCAN without spin–orbit coupling or phonons, as the bare bands' conductivity masses, averaged over each edge's carriers at 300 K", "program": "The DFT code and BoltzTraP2 26.3.1", "known_error": "In our tests against HSE06 with spin–orbit coupling, r²SCAN's mean masses were 8% off for the electrons of 12 semiconductors and 13% off for the holes of nine, which were mostly too light."}, "notes": ["A carrier's mass is the harmonic mean over directions.", "The distance to the next band is the least at one k-point, among the states within 0.1 eV of the edge.", "Coordinates of k are in the reciprocal axes of the conventional cell.", "The remaining notes are on the crystal's structure and ground state.", "The gap in r²SCAN is typically 20 to 30% too narrow, by our tests."], "structure": {"cell": {"a": 7.009, "b": 6.101, "c": 5.585}, "sites": [["Na", "2a", 0, 0.1267, 0], ["Na", "4b", 0.2453, 0.3253, 0.4985], ["Ag", "2a", 0, 0.8136, 0.4972], ["H", "2a", 0, 0.1043, 0.5884], ["H", "2a", 0, 0.8023, 0.1703], ["H", "4b", 0.2228, 0.684, 0.5931]], "relaxed_in": "r²SCAN", "starting_structure": "a calculated one from the Alexandria database"}, "values": {"electron_mass_mₑ": 0.69, "electron_masses_by_direction_mₑ": {"along c": 0.43, "along a": 0.62, "along b": 2.5}, "electron_density_of_states_mass_mₑ": 1.3, "effective_density_of_conduction_states_at_300_K_per_cm3": 3.8e+19, "conduction_bottom_at": "near k = (0, 0.12, 0)", "distance_to_the_next_conduction_band_eV": 0.47, "hole_mass_mₑ": 1.2, "hole_masses_by_direction_mₑ": {"along c": 0.51, "along a": 3.4, "along b": 5.0}, "hole_density_of_states_mass_mₑ": 1.9, "effective_density_of_valence_states_at_300_K_per_cm3": 6.7e+19, "valence_top_at": "Γ", "distance_to_the_next_valence_band_eV": 0.24}, "ground_state": {"method": "r²SCAN", "program": "dft", "energy_above_hull_meV_per_atom": 42, "magnetic_order": "none"}, "notes_on_the_results": {"notes": ["The conduction band comes within 0.02 eV of its bottom at Γ too."]}, "run_times": {"this_property": ["r²SCAN single point with band energies, 6 runs (16 atoms, 48 k-points): from 6 s (bands at 54 k-points) to 23 s (bands at 320 k-points) on 16 vCPUs, summing to 81 s.", "r²SCAN single point with band energies (16 atoms, 48 k-points, bands at 1 k-point): 15 s on 4 vCPUs (Intel Xeon).", "BoltzTraP2, band interpolation and Boltzmann transport (16 atoms, 6 bands, 693 irreducible k-points): 31 s on 4 vCPUs (AMD EPYC).", "Together these used 25 vCPU-minutes."]}}